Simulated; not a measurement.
{"formula": "CuCrTe4", "space_group": "P2/m", "property": "electric field gradients and quadrupole couplings", "method": {"name": "r²SCAN+rVV10", "program": "dft", "known_error": "In our tests on 74 crystals, none a known magnet or with a U, 83 quadrupole couplings lay typically 10% from the measured ones, but small ones can be far off, and in four salts with nearly degenerate d orbitals Fe's Mössbauer splittings were mostly 1.6 to 3 times too large."}, "notes": ["The gradients are for atoms at rest. Vzz is the tensor's principal value of largest size. A coupling is the size of eQVzz/h, for the isotope's tabulated quadrupole moment Q (Stone, IAEA, INDC(NDS)-0833, 2021). A site's number counts its element's sites in the structure's order.", "Spin–orbit coupling is left out, which can move the gradients at and beside Te. In our tests it moved some heavy elements' by next to nothing, and Bi's in Bi₂Se₃ by over half.", "The gradients are those of the magnetic state, whose order, uneven filling of the orbitals or slight distortion can give a site a gradient or an asymmetry that the structure's symmetry forbids. Where it makes a site's atoms differ, the largest is given. An NQR line leaves out the hyperfine field of that order, which would split it.", "The remaining notes are on the crystal's structure and ground state.", "r²SCAN+rVV10 can give a metal moments that are too large, or that the real one lacks, and can choose the wrong order."], "caution": "Some of these results are doubtful; see the notes after them.", "structure": {"cell": {"a": 5.566, "b": 3.954, "c": 7.132, "beta": 91.08}, "sites": [["Cu", "1a", 0, 0, 0], ["Cr", "1f", 0, 0.5, 0.5], ["Te", "2m", 0.297, 0, 0.374], ["Te", "2n", 0.2122, 0.5, 0.8454]], "relaxed_in": "r²SCAN+rVV10", "starting_structure": "a guess, made by putting other elements into another crystal's structure, and relaxing or resizing it with learned potentials"}, "values": {"sites": {"Cu": {"Vzz_1e21_V_per_m2": 0.86, "asymmetry": 0.21, "Vzz_axis": "at 78° to its shortest bond (to Te)", "isotope": "63Cu", "quadrupole_coupling_size_MHz": 4.58, "highest_NQR_line_MHz": 2.31}, "Cr": {"Vzz_1e21_V_per_m2": 0.87, "asymmetry": 0.34, "isotope": "53Cr", "quadrupole_coupling_size_MHz": 3.15, "highest_NQR_line_MHz": 1.6}, "Te1": {"Vzz_1e21_V_per_m2": 54.9, "asymmetry": 0.07}, "Te2": {"Vzz_1e21_V_per_m2": 28.2, "asymmetry": 0.95}}}, "ground_state": {"method": "r²SCAN+rVV10", "program": "dft", "energy_above_hull_meV_per_atom": 25, "magnetic_order": "antiferromagnetic"}, "notes_on_the_results": {"notes": ["By Löwdin's projections, Cu's d orbitals hold 9.68 electrons, and dxy + dx²−y² − (dxz + dyz)/2 − dz² is −0.15, with z along the axis of Vzz. These counts move charge from anions to cations, so they compare only between sites with like neighbours, and to about 0.03 electron. A positive imbalance makes Vzz more positive, but uneven p orbitals, which aren't counted, often outweigh it.", "At Cr, Te1 and Te2, a coarser mesh of k-points may change the gradient by up to a quarter, or by 0.04 × 10²¹ V/m² where it is small.", "Where the asymmetry is near 1, Vzz's sign and axis say little."]}, "run_times": {"this_property": ["r²SCAN+rVV10 single point with electric field gradients, 2 runs (12 atoms, spin-polarised): 70 s (294 k-points) and 2.3 min (576 k-points) on 16 vCPUs (AMD EPYC).", "r²SCAN+rVV10 single point (12 atoms, 320 k-points, spin-polarised): 86 s on 16 vCPUs (AMD EPYC).", "Together these used 78 vCPU-minutes."]}}